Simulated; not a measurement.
{"formula": "PbP2O6", "space_group": "P2_1/c", "property": "orbital make-up of the electronic states", "method": {"name": "r²SCAN, with Löwdin's projections of the states", "program": "our DFT code", "known_error": "In our tests on 61 crystals, our DFT code and VASP agreed within 0.05 eV on a centre and 1 point on a share nine times in ten, but another choice of orbitals often changes a share by 10 to 60% of itself, and typically moves a centre by 0.1 eV, or by 0.3 for an early metal's d and 0.7 for a metal's p."}, "notes": ["Our DFT code projects the states on free atoms' orbitals, made orthogonal by Löwdin's method, and our own script averages over energy, so counts and shares are approximate.", "A shell's centre is the mean energy of the middle 80% of its filled states, over all its element's atoms, and its marks are the means around their 10% and 90% points. Its count includes its share of the bonds, so a formally empty shell has one too.", "Energies are from the valence-band top, and states are counted down to −12 eV, or −17 for Pb 6s. A shell may have gaps between its marks, so its centre is a mean and needn't be a level. Weight in a distant band can pull a mark far out, and the centre too.", "The shares of the highest filled and the lowest empty state are means over any states that are degenerate with them. Those within 0.3 eV can differ, since a flatter band nearby can outweigh that state.", "The rest of the states lies in shells that aren't named, such as most elements' outer s, or in no orbital, as between the atoms.", "These states are calculated without spin–orbit coupling, which would split Pb 6p.", "The remaining notes are on the crystal's structure and ground state.", "The gap in r²SCAN is typically 20 to 30% too narrow, by our tests.", "With spin–orbit coupling a gap in r²SCAN is usually too narrow, so it needn't be nearer the real one than the gap without."], "caution": "Some of these results are doubtful; see the notes after them.", "structure": {"cell": {"a": 7.318, "b": 8.03, "c": 17.418, "beta": 91.26}, "sites": [["Pb", "4e", 0.019, 0.1456, 0.3242], ["Pb", "4e", 0.4748, 0.6208, 0.1033], ["P", "4e", 0.1376, 0.197, 0.5409], ["P", "4e", 0.2356, 0.0169, 0.1417], ["P", "4e", 0.2506, 0.7157, 0.9106], ["P", "4e", 0.3708, 0.5151, 0.3079], ["O", "4e", 0.0729, 0.7493, 0.9592], ["O", "4e", 0.0766, 0.0564, 0.1903], ["O", "4e", 0.1709, 0.058, 0.5971], ["O", "4e", 0.1891, 0.1712, 0.4596], ["O", "4e", 0.2142, 0.6035, 0.8434], ["O", "4e", 0.2502, 0.6573, 0.612], ["O", "4e", 0.2398, 0.1369, 0.0686], ["O", "4e", 0.2916, 0.5988, 0.3833], ["O", "4e", 0.2969, 0.5945, 0.2364], ["O", "4e", 0.3486, 0.168, 0.8181], ["O", "4e", 0.4023, 0.6643, 0.9646], ["O", "4e", 0.4176, 0.0687, 0.1879]], "relaxed_in": "r²SCAN", "starting_structure": "a measured one from the Crystallography Open Database"}, "values": {"filled_shells": {"Pb 6s": {"electrons_per_atom": 1.9, "centre_eV": -4.46, "lower_mark_eV": -7.4, "upper_mark_eV": -0.3}, "Pb 6p": {"electrons_per_atom": 0.8, "centre_eV": -3.84, "lower_mark_eV": -6.4, "upper_mark_eV": -1.3}, "P 3p": {"electrons_per_atom": 1.1, "centre_eV": -5.96, "lower_mark_eV": -10.4, "upper_mark_eV": -2.2}, "O 2p": {"electrons_per_atom": 5.0, "centre_eV": -3.13, "lower_mark_eV": -7.5, "upper_mark_eV": -0.8}}, "shares_within_0.3_eV_of_the_valence_band_top_percent": {"O 2p": 71, "Pb 6s": 23, "Pb 6p": 2, "P 3p": 1, "the rest": 3}, "shares_within_0.3_eV_of_the_conduction_band_bottom_percent": {"Pb 6p": 75, "O 2p": 6, "P 3p": 2, "the rest": 18}, "shares_of_the_highest_filled_state_percent": {"O 2p": 72, "Pb 6s": 23, "Pb 6p": 1, "P 3p": 1, "the rest": 2}, "shares_of_the_lowest_empty_state_percent": {"Pb 6p": 74, "O 2p": 4, "P 3p": 1, "the rest": 20}}, "ground_state": {"method": "r²SCAN", "program": "our DFT code", "energy_above_hull_meV_per_atom": 0, "magnetic_order": "none"}, "notes_on_the_results": {"notes": ["What a shell has below the lowest energy that is counted, as in the 2s bands of N, O and F, is left out, so its count can be short. That limit may run through a band here, so the marks and centres of P 3p may depend on it.", "The remaining notes are on the crystal's structure and ground state.", "The ground state's band edges weren't searched for again with spin–orbit coupling, so its gap with that may be too wide."]}, "run_times": {"this_property": ["Our DFT code, r²SCAN single point with density of states (72 atoms, 36 k-points, 224-point k-mesh for the density of states): 5.9 min on 16 vCPUs (AMD EPYC)."]}}